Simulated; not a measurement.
{"formula": "Au2S", "space_group": "Pn-3m", "property": "band gap", "method": {"name": "HSE06, without phonons or spin–orbit coupling, but for the values that name the coupling", "program": "dft", "known_error": "In our tests on 150 semiconductors to which it gave 1 to 4 eV, HSE06 missed the measured gap by 0.3 eV on average, and was up to about 1 eV too narrow in ionic ones."}, "notes": ["The change that spin–orbit coupling makes to the gap is from HSE06 made self-consistent with it.", "In our tests on 16 gaps under 4 eV, HSE06 with the coupling was 0.2 eV narrower than measured on average, and it can be 1 eV narrower in an ionic crystal."], "caution": "The crystal's structure or ground state is in some doubt; see the notes after the results.", "structure": {"origin_choice": 2, "cell": {"a": 5.279}, "sites": [["Au", "4b", 0, 0, 0], ["S", "2a", 0.25, 0.25, 0.25]], "relaxed_in": "r²SCAN", "starting_structure": "a measured one from the Crystallography Open Database"}, "values": {"band_gap_eV": 2.89, "gap_type": "direct", "valence_top_at": "Γ", "conduction_bottom_at": "Γ", "least_direct_gap_eV": 2.89, "band_gap_with_spin_orbit_eV": 2.44, "least_direct_gap_with_spin_orbit_eV": 2.44}, "ground_state": {"method": "r²SCAN", "program": "dft", "energy_above_hull_meV_per_atom": 0, "band_gap_eV": 2.43, "band_gap_with_spin_orbit_eV": 2.0, "magnetic_order": "none"}, "notes_on_the_results": {"notes": ["The remaining notes are on the crystal's structure and ground state.", "Its volume ends 16% larger than in the measured structure from which it began, which is beyond the usual error."]}, "run_times": {"this_property": ["HSE06 single point with band energies (6 atoms, 54 k-points, bands at 1 k-point): 20 s on 16 vCPUs (AMD EPYC).", "HSE06 single point (6 atoms, 32 k-points): 5 s on 16 vCPUs (AMD EPYC).", "HSE06+SOC single point (6 atoms, 32 k-points): 37 s on 16 vCPUs (Intel Xeon).", "Together these used 17 vCPU-minutes."]}}